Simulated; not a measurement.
{"formula": "K3LaPu2S6", "space_group": "C2/m", "property": "band gap", "method": {"name": "HSE06, without phonons or spin–orbit coupling", "program": "dft", "known_error": "We have no test on such magnets, and in our tests on four magnetic dioxides of actinides HSE06 missed the measured gap by 0.3 eV on average."}, "notes": ["The least direct gap is taken within one spin.", "Spin–orbit coupling, which is left out, splits a partly filled f shell, and may change this gap markedly.", "Coordinates of k are in the reciprocal axes of the conventional cell.", "The remaining notes are on the crystal's structure and ground state.", "A partly filled 5f shell has several states in r²SCAN, and a calculation can end in one that is up to 0.1 eV per atom above the lowest, with another gap and another ranking of the magnetic orders.", "r²SCAN puts the filled 5f levels of plutonium too high and the empty ones too low, so the real gap may be much wider than r²SCAN's.", "r²SCAN+rVV10 can choose the wrong magnetic order, or give one to a crystal that really has none."], "caution": "The crystal's structure or ground state is in some doubt; see the notes after the results.", "structure": {"cell": {"a": 7.272, "b": 12.514, "c": 7.629, "beta": 108.52}, "sites": [["K", "2a", 0, 0, 0], ["K", "4g", 0, 0.3345, 0], ["La", "2d", 0, 0.5, 0.5], ["Pu", "4h", 0, 0.1668, 0.5], ["S", "4i", 0.2289, 0, 0.7079], ["S", "8j", 0.2396, 0.3295, 0.7084]], "relaxed_in": "r²SCAN+rVV10", "starting_structure": "a calculated one from the Alexandria database"}, "values": {"band_gap_eV": 2.14, "gap_type": "indirect", "valence_top_at": "Γ", "conduction_bottom_at": "zone-boundary point k = (0, 1, 0)", "least_direct_gap_eV": 2.51, "least_direct_gap_at": "Γ", "band_gap_with_spin_orbit_eV": null}, "ground_state": {"method": "r²SCAN+rVV10", "program": "dft", "energy_above_hull_meV_per_atom": 1, "band_gap_eV": 0.73, "band_gap_with_spin_orbit_eV": 0.68, "magnetic_order": "ferromagnetic", "kind_of_order_is_decided_in_this_method": false}, "notes_on_the_results": {"notes": ["Both edges belong to the majority spin.", "HSE06 with spin–orbit coupling isn't set up here for magnets. The change that the coupling makes in r²SCAN+rVV10 would leave a gap of 2.09 eV, but what it does to this partly filled shell there needn't hold in HSE06.", "The remaining notes are on the crystal's structure and ground state.", "The ground state's moments on plutonium are the spins alone, without the orbital moments that spin–orbit coupling brings. The real moments on plutonium, and their order, may be quite different, or they may vanish.", "The magnetic order is undecided, since the lowest states are too close to rank with confidence.", "The gap depends on the order: in r²SCAN+rVV10 and on the same k-points, another state, with opposed spins and no net moment, has a gap that is 0.20 eV wider."]}, "run_times": {"this_property": ["HSE06 single point with band energies, 2 runs (12 atoms, 3×3×3 k-mesh, bands at 5 k-points, spin-polarised): 4.7 to 7.6 min each on 16 vCPUs (Intel Xeon).", "PBEsol+U single point, 2 runs (12 atoms, 8 k-points, spin-polarised): 20 to 26 s each on 4 vCPUs (Intel Xeon).", "PBEsol+U search for the lowest filling of the orbitals (12 atoms, 8 k-points, spin-polarised, light settings): 40 s on 4 vCPUs (Intel Xeon).", "Together these used 3.4 vCPU-hours."]}}